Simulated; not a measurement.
{"material": "Al0.75Sc0.25N with Y on 12.5% of the cation sites, stress-free", "series": ["Al0.75Sc0.25N with 6 X on cation sites, in a cell of 48 formula units, stress-free: the element X changes", "Al0.75Sc0.25N with n Y on cation sites, in a cell of 48 formula units, stress-free: the number n changes", "Wurtzites with 6 Y on cation sites, in a cell of 48 formula units, stress-free: the host changes"], "method": "Plane-wave PAW DFT in our DFT code, with static nuclei, in a neutral periodic cell of 48 formula units, Al30Sc12Y6N48. Structures were searched with the learned potential PET-MAD, which also proposed the steps, and relaxed on r²SCAN+rVV10's forces at the k-point (¼, ¼, ¼). Values in r²SCAN, PBEsol and LDA are each relaxed again in that functional, on its own lattice, and HSE06's are single points on the r²SCAN+rVV10 structures. Energies, gaps and charges are taken on four k-points that include Γ, after a search for lower electronic states, which also tries spin in the main method, and in the others if the gap is narrow. A gap is between the last filled and the first empty level there, a defect's included. The smooth cutoff is centred at 570 eV, or 510 eV in HSE06. The cell's size and c/a are free, and it keeps its hexagonal or cubic shape. The cations are in one fixed quasi-random arrangement. Coordinations are Hoppe's effective ones, with their weighted bond lengths. The layered structure is the wurtzite's own cell, relaxed with each column's mean buckling held at zero, so it needn't be a minimum. Rock salt and zinc blende have a quasi-random arrangement of their own. Two cells' levels are lined up by the mean electrostatic potential at their N atoms. There is no vibrational, surface or interface energy.", "known_errors": ["The checks against measurements give mean differences, for r²SCAN+rVV10 unless another method is named. Our marks were set beforehand. A value's is in brackets, and changes between compositions or stresses have to be within 50% of their size, with 80% going the right way.", "The lattice constant a, against AlScN and GaScN films: 0.8% off on 13 values (mark 1%); the changes are 31% off; 9 of 9 go the right way. This met our marks.", "The ratio c/a, against AlScN, AlBN, GaScN and ZnMgO films: 0.9% off on 20 values (mark 1.5%); the changes are 33% off; 12 of 12 go the right way. This met our marks.", "The HSE06 gap, against AlScN, AlBN, AlYN and ZnMgO films: 12% off on 13 values (mark 10%); the changes are 39% off; 7 of 8 go the right way. This missed our marks.", "The dopant's share past which rock salt is lower than wurtzite, against where it first appears in films: 33% off on 4 values (mark 25%). This missed our marks. It's 49% against 35 to 40% in AlScN, 37% against 58% in ZnMgO, and 19% against 30% in AlCrN.", "Other dopants weren't checked, nor the effects of vacancies or strain.", "VASP's r²SCAN+rVV10 differs by 1% on 7 energies (of 339 meV per formula unit on average).", "In undoped crystals, on 33 energies (of 350 meV per formula unit on average), the differences from the RPA are 3% for r²SCAN+rVV10, 5% for r²SCAN, 9% for PBEsol, 6% for LDA and 4% for HSE06.", "A doped cell's stress-free phases are searched twice, the second time harder. So a lower form may remain.", "Another quasi-random arrangement of the dopants changed 36 energies between phases by 5% on average, and 27 meV per formula unit at most."], "energy_over_the_wurtzite_phase_meV_per_formula_unit": {"layered hexagonal (held flat)": {"r²SCAN+rVV10": 115.3, "r²SCAN": 124.6, "PBEsol": 76.8, "LDA": 71.3, "HSE06": 111.6, "methods_agree_on_the_sign": "yes"}, "rock salt": {"r²SCAN+rVV10": 178.6, "r²SCAN": 221.3, "PBEsol": 102.1, "LDA": 85.5, "HSE06": 188.3, "methods_agree_on_the_sign": "yes"}, "zinc blende": {"r²SCAN+rVV10": 123.2, "r²SCAN": 121.7, "PBEsol": 116.7, "LDA": 120.9, "HSE06": 127.6, "methods_agree_on_the_sign": "yes"}}, "lowest_of_these": {"r²SCAN+rVV10": "wurtzite", "r²SCAN": "wurtzite", "PBEsol": "wurtzite", "LDA": "wurtzite", "HSE06": "wurtzite"}, "changes": {"from": "AlN with Sc on 25% of the cation sites, stress-free", "the layered hexagonal (held flat) phase's energy over the wurtzite phase's, in meV per formula unit": {"r²SCAN+rVV10": 3.7, "r²SCAN": 2.3, "PBEsol": 2.0, "LDA": 4.9, "HSE06": 1.9, "methods_agree_on_the_sign": "too close to tell"}, "the rock salt phase's energy over the wurtzite phase's, in meV per formula unit": {"r²SCAN+rVV10": 20.9, "r²SCAN": 18.9, "PBEsol": 27.6, "LDA": 32.1, "HSE06": 28.0, "methods_agree_on_the_sign": "yes"}, "the zinc blende phase's energy over the wurtzite phase's, in meV per formula unit": {"r²SCAN+rVV10": 23.4, "r²SCAN": 22.8, "PBEsol": 23.3, "LDA": 24.4, "HSE06": 23.9, "methods_agree_on_the_sign": "yes"}, "the wurtzite phase's gap, in eV": {"r²SCAN+rVV10": -0.39, "r²SCAN": -0.4, "PBEsol": -0.34, "LDA": -0.35, "HSE06": -0.43, "methods_agree_on_the_sign": "yes"}, "the wurtzite phase's last filled and first empty levels, in eV": {"HSE06": [0.18, -0.24]}}, "phases": {"wurtzite": {"search": "PET-MAD relaxed 51 starts, of which 51 kept this phase, and r²SCAN+rVV10 refined 2.", "r²SCAN+rVV10": {"a_A": 3.322, "c_A": 5.028, "c_over_a": 1.514, "mean_u": 0.3992, "least_and_most_buckling_of_a_column_A": [0.28, 0.64], "volume_per_cation_site_A3": 24.02, "by_element": {"Al": {"coordination": 3.9, "bond_A": 1.912, "bader_charge_e": 2.49}, "Y": {"coordination": 4.2, "bond_A": 2.22, "bader_charge_e": 1.97}, "Sc": {"coordination": 4.0, "bond_A": 2.092, "bader_charge_e": 1.88}, "N": {"coordination": 3.6, "bond_A": 1.962, "bader_charge_e": -2.27}}}, "r²SCAN": {"a_A": 3.324, "c_A": 5.046}, "PBEsol": {"a_A": 3.328, "c_A": 5.002}, "LDA": {"a_A": 3.304, "c_A": 4.949}, "gap_eV": {"r²SCAN+rVV10": 3.54, "r²SCAN": 3.57, "PBEsol": 3.09, "LDA": 3.05, "HSE06": 4.38}}, "layered hexagonal (held flat)": {"r²SCAN+rVV10": {"a_A": 3.484, "c_A": 4.379, "c_over_a": 1.257, "mean_u": 0.5, "least_and_most_buckling_of_a_column_A": [0.0, 0.0], "volume_per_cation_site_A3": 23.01, "by_element": {"Al": {"coordination": 4.4, "bond_A": 1.982, "bader_charge_e": 2.5}, "Y": {"coordination": 4.9, "bond_A": 2.233, "bader_charge_e": 1.95}, "Sc": {"coordination": 4.8, "bond_A": 2.125, "bader_charge_e": 1.88}, "N": {"coordination": 4.3, "bond_A": 2.032, "bader_charge_e": -2.28}}}, "r²SCAN": {"a_A": 3.489, "c_A": 4.387}, "PBEsol": {"a_A": 3.489, "c_A": 4.36}, "LDA": {"a_A": 3.462, "c_A": 4.32}, "gap_eV": {"r²SCAN+rVV10": 1.89, "r²SCAN": 1.91, "PBEsol": 1.48, "LDA": 1.42, "HSE06": 2.67}, "last_filled_and_first_empty_levels'_shifts_from_the_wurtzite_phase_eV": {"HSE06": [1.17, -0.54]}}, "rock salt": {"search": "PET-MAD relaxed 51 starts, of which 51 kept this phase, and r²SCAN+rVV10 refined 3.", "r²SCAN+rVV10": {"a_A": 4.309, "volume_per_cation_site_A3": 20.0, "by_element": {"Al": {"coordination": 5.5, "bond_A": 2.07, "bader_charge_e": 2.51}, "Sc": {"coordination": 5.7, "bond_A": 2.184, "bader_charge_e": 1.89}, "Y": {"coordination": 5.8, "bond_A": 2.28, "bader_charge_e": 1.96}, "N": {"coordination": 5.4, "bond_A": 2.113, "bader_charge_e": -2.29}}}, "r²SCAN": {"a_A": 4.318}, "PBEsol": {"a_A": 4.302}, "LDA": {"a_A": 4.267}, "gap_eV": {"r²SCAN+rVV10": 1.4, "r²SCAN": 1.45, "PBEsol": 0.91, "LDA": 0.82, "HSE06": 2.14}, "last_filled_and_first_empty_levels'_shifts_from_the_wurtzite_phase_eV": {"HSE06": [1.1, -1.14]}}, "zinc blende": {"search": "PET-MAD relaxed 51 starts, of which 51 kept this phase, and r²SCAN+rVV10 refined 2.", "r²SCAN+rVV10": {"a_A": 4.595, "volume_per_cation_site_A3": 24.25, "by_element": {"Al": {"coordination": 4.0, "bond_A": 1.919, "bader_charge_e": 2.48}, "Sc": {"coordination": 4.0, "bond_A": 2.079, "bader_charge_e": 1.86}, "Y": {"coordination": 4.0, "bond_A": 2.214, "bader_charge_e": 1.94}, "N": {"coordination": 3.7, "bond_A": 1.968, "bader_charge_e": -2.26}}}, "r²SCAN": {"a_A": 4.602}, "PBEsol": {"a_A": 4.595}, "LDA": {"a_A": 4.557}, "gap_eV": {"r²SCAN+rVV10": 2.94, "r²SCAN": 2.98, "PBEsol": 2.53, "LDA": 2.52, "HSE06": 3.72}, "last_filled_and_first_empty_levels'_shifts_from_the_wurtzite_phase_eV": {"HSE06": [-0.06, -0.72]}}}, "r²SCAN+rVV10_structure_of_the_wurtzite_phase": {"cell_A": [[9.965, 0.0, 0.0], [0.0, 11.506, 0.0], [0.0, 0.0, 10.055]], "fractional_positions": {"Al": "0.0009 0.0023 0.0039; 0.1632 0.2453 0.0170; 0.9920 0.1571 0.2494; 0.1677 0.4125 0.2452; 0.9885 0.0018 0.5027; 0.9972 0.1531 0.7581; 0.0011 0.4885 0.0130; 0.1581 0.9247 0.2586; 0.0058 0.5106 0.5033; 0.1570 0.7583 0.5144; 0.9903 0.6722 0.7614; 0.1586 0.9208 0.7484; 0.3432 0.1660 0.2613; 0.5053 0.4055 0.2641; 0.5139 0.2418 0.5047; 0.3352 0.4972 0.0207; 0.4982 0.7587 0.9991; 0.5094 0.9235 0.2575; 0.5029 0.7549 0.5041; 0.5031 0.9157 0.7475; 0.8416 0.2410 0.0047; 0.6663 0.1624 0.2557; 0.6712 0.0038 0.5054; 0.8293 0.2332 0.5027; 0.6757 0.1565 0.7503; 0.8305 0.7612 0.0019; 0.8294 0.9312 0.2516; 0.6633 0.5003 0.5052; 0.6691 0.6831 0.7609; 0.8389 0.9186 0.7575", "Y": "0.1599 0.2477 0.4823; 0.1732 0.4181 0.7619; 0.0035 0.6719 0.2342; 0.8403 0.4071 0.7291; 0.6677 0.5002 0.9835; 0.8216 0.7540 0.4988", "Sc": "0.1644 0.7547 0.9770; 0.3259 0.9965 0.0111; 0.4987 0.2486 0.9961; 0.3373 0.9866 0.4828; 0.3322 0.1545 0.7433; 0.4988 0.4158 0.7289; 0.3341 0.6842 0.2424; 0.3373 0.5124 0.4730; 0.3416 0.6756 0.7390; 0.6691 0.9983 0.9914; 0.8324 0.4031 0.2571; 0.6550 0.6691 0.2375", "N": "0.9997 0.0006 0.1931; 0.1675 0.2415 0.2144; 0.9764 0.1540 0.4339; 0.1559 0.4334 0.4363; 0.9967 0.9965 0.6934; 0.1509 0.2339 0.7025; 0.0026 0.1632 0.9524; 0.1708 0.4142 0.9857; 0.0053 0.4833 0.1979; 0.1764 0.7788 0.1797; 0.0132 0.6672 0.4541; 0.1410 0.9144 0.4467; 0.0068 0.5242 0.6903; 0.1496 0.7584 0.7134; 0.9818 0.6551 0.9606; 0.1532 0.9294 0.9349; 0.3339 0.0021 0.2285; 0.5031 0.2464 0.2075; 0.3578 0.1644 0.4514; 0.5158 0.4032 0.4579; 0.3322 0.9788 0.6938; 0.5178 0.2353 0.6953; 0.3191 0.1678 0.9545; 0.4733 0.4164 0.9361; 0.3410 0.4909 0.2169; 0.4975 0.7741 0.1854; 0.3284 0.7001 0.4601; 0.5264 0.9100 0.4448; 0.3395 0.5108 0.6744; 0.5201 0.7611 0.6914; 0.3465 0.6579 0.9591; 0.4924 0.9117 0.9350; 0.6633 0.0063 0.1991; 0.8307 0.2300 0.1938; 0.6681 0.1629 0.4458; 0.8340 0.4137 0.4747; 0.6698 0.9949 0.7020; 0.8376 0.2166 0.6874; 0.6820 0.1720 0.9376; 0.8574 0.3985 0.9555; 0.6567 0.4882 0.2034; 0.8202 0.7735 0.1961; 0.6367 0.6518 0.4419; 0.8291 0.9372 0.4399; 0.6634 0.5237 0.7051; 0.8336 0.7571 0.7198; 0.6651 0.6927 0.9526; 0.8498 0.9173 0.9456"}}, "run_times": ["one phase's search with PET-MAD, and its r²SCAN+rVV10 relaxations in our DFT code, 6 runs (96 atoms): 124 to 233 s each on 8 vCPUs (AMD EPYC, Intel Xeon).", "one route's r²SCAN+rVV10 relaxations and elastic bands in our DFT code, with starts and steps from PET-MAD (96 atoms): 547 s on 8 vCPUs (AMD EPYC).", "r²SCAN+rVV10 single points in our DFT code, with a search for lower electronic states and Bader charges (96 atoms): 1,676 s on 8 vCPUs (Intel Xeon).", "the phases, bands and saddle relaxed again in r²SCAN, in our DFT code, with steps from PET-MAD (96 atoms): 1,281 s on 8 vCPUs (Intel Xeon).", "r²SCAN single points in our DFT code, with a search for lower electronic states (96 atoms): 597 s on 8 vCPUs (Intel Xeon).", "the phases, bands and saddle relaxed again in PBEsol, in our DFT code, with steps from PET-MAD (96 atoms): 433 s on 8 vCPUs (AMD EPYC).", "PBEsol single points in our DFT code, with a search for lower electronic states (96 atoms): 70 s on 8 vCPUs (AMD EPYC).", "the phases, bands and saddle relaxed again in LDA, in our DFT code, with steps from PET-MAD (96 atoms): 1,002 s on 8 vCPUs (Intel Xeon).", "LDA single points in our DFT code, with a search for lower electronic states (96 atoms): 112 s on 8 vCPUs (Intel Xeon).", "HSE06 single points in our DFT code, with a search for lower electronic states (96 atoms): 1,762 s on 16 vCPUs (Intel Xeon)."]}